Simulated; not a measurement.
{"step": "MoCp(CO)2* → MoCp(CO)* + CO*", "abbreviations": {"Cp": "cyclopentadienyl, C5H5"}, "face": "Mo(321)", "about": "Part of a network of reactions for the thermal atomic layer deposition of Mo on itself. The slab was cut from the crystal at rev-vdW-DF2's lattice (a = 3.149 Å), and is 8.2 Å thick, with its lowest 45% of atoms held. It has narrow (110) terraces, between close-packed steps. In rev-vdW-DF2's tests of this slab with Cl, CO and an adatom, a finer k-mesh than the energies' moved an energy of adsorption by up to 0.02 eV (0.9%), a wider cell (where the site was the same) by 0.010 eV (0.5%), and more held layers by 0.007 eV (0.4%), where the percentages are of those energies' mean size.", "method": "Plane-wave PAW DFT in our DFT code. rev-vdW-DF2 made the structures and vibrations, from starts that learned potentials proposed, and r²SCAN+rVV10, optB88-vdW and RPBE are single points on those structures. optB88-vdW is close kin to rev-vdW-DF2, so their agreement shows little, and RPBE has no dispersion, so it binds large fragments too weakly. A star marks what is adsorbed. Each fragment is alone in its cell on a clean face, where a film that grows is crowded and rough. Energies are electronic, with no zero-point energy unless they say so. The slab is Mo99, with its lowest 45 atoms held, in a cell of 1.67 nm² by 25 Å, with a dipole correction. Its k-mesh is 2×2 shifted for structures and 2×2 shifted for energies, which are extrapolated from a Gaussian smearing of 0.2 eV. Each energy had a search for lower electronic states. rev-vdW-DF2's also tested for a magnet, and the other methods have spin only where it found one. Wavenumbers are with the slab held still, so by the reduced mass the stretch of a bond to one of its atoms is too low, by up to about half where that atom is much the lighter. Reactants and products are each at their lowest found, and apart, from runs that aren't among those timed here. Atoms count as bonded within 1.22 times the sum of their covalent radii plus 0.1 Å, and hollows of different stacking aren't told apart.", "search": "The learned potential PET-MAD began 18 scans and 40 guesses with the bonds half made, and refined the lowest, which it also tried at 24 other places. Another learned potential climbed from 32 copies of the lowest tops. DFT tried 4 of the lowest paths, and a lower one may exist. Moves between sites and conformers are taken to be faster than the step. One calculator jumped between all these structures, which is the likely cause of any warning on its trajectory's energy.", "known_errors": ["Against 15 barriers of small molecules on Ru, Rh, Ir and NiAl, derived from measurements (three are those of functionals that match molecular beams, one of them RPBE), the mean absolute error was 0.41 eV (46% of the mean size) in rev-vdW-DF2, 0.50 (55%) in r²SCAN+rVV10, 0.35 (39%) in optB88-vdW and 0.16 (18%) in RPBE. On average rev-vdW-DF2 put the 7 from the gas 0.56 eV (77%) too low, the 5 splittings on the surface 0.29 eV (31%) too low and the 3 recombinations 0.28 eV (22%) too high. In rev-vdW-DF2, 29 differences between them of over 0.2 eV (0.87 on average) were 58% off, and 86% had the right sign. So rev-vdW-DF2 missed our pass mark (0.2 eV and 25%, with differences under 50% off and 85% right in sign). RPBE met it. Trends between faces are barely tested. No measured case had a halogen, a precursor or a large ligand, or was on Mo or a silicide.", "In all 26 whole reactions that were checked against tabulated enthalpies (of metal halides, carbonyls and RuO₄), all four methods put the way from the gaseous precursor to the film too far uphill, by a mean 1.6 to 1.9 eV a molecule (47% to 57% of the mean size). Their spread doesn't show this error, and how it's shared among the steps is unknown.", "A random 162 steps were searched again on PET-MAD alone, about three times as hard and from another seed. In rev-vdW-DF2 its top was over 0.1 eV lower (about 14% of a typical barrier) in 24, and that much higher in 11. Only 10 of the lower ones were converged saddles that lead to the products, and those were at most 0.5 eV lower.", "As a test of the program alone, VASP made r²SCAN+rVV10 single points on the same structures for 1099 steps of smaller fragments without spin. Its barriers differed from our DFT code's by a mean 0.004 eV (0.6% of their mean size), and by at most 0.03."], "outcome": "The top is a saddle that was converged on DFT's forces, with a negative curvature along its mode. DFT relaxations from its two sides gave the structures before and after it. Those could stop at 0.05 eV/Å, so either may be a shelf and no true minimum.", "top_above_the_reactants_eV": {"rev-vdW-DF2": 0.22, "r²SCAN+rVV10": 0.21, "optB88-vdW": 0.2, "RPBE": 0.18, "range": "0.04 eV, 20% of their mean size (0.02 eV without RPBE)"}, "reaction_energy_eV": {"rev-vdW-DF2": -0.33, "r²SCAN+rVV10": -0.35, "optB88-vdW": -0.35, "RPBE": -0.47, "range": "0.14 eV, 37% of their mean size (0.02 eV without RPBE)", "signs": "agree"}, "rates": {"about": "By transition-state theory, at kT/h over the highest in free energy of the top and the two sides, with no tunnelling, diffusion or count of equivalent paths. Where two fragments meet, a constant is per site, and is to be multiplied by both coverages. The adsorbate's atoms vibrate harmonically on a rigid slab, with imaginary modes and those under 50 cm⁻¹ raised to that, which understates the entropy of what is loosely bound.", "°C": [200, 300, 400], "forward": {"rev-vdW-DF2_zero_point_change_to_the_top_eV": 0.01, "rev-vdW-DF2_prefactor_over_the_top_at_300_°C_per_s": "4.5e+12", "log10_rate_constant_per_s": {"rev-vdW-DF2": [10.2, 10.7, 11.0], "r²SCAN+rVV10": [10.3, 10.7, 11.0], "optB88-vdW": [10.4, 10.8, 11.1], "RPBE": [10.6, 11.0, 11.2], "range": [0.4, 0.3, 0.2], "range_without_RPBE": [0.2, 0.1, 0.1]}}, "backward": {"rev-vdW-DF2_zero_point_change_to_the_top_eV": 0.01, "rev-vdW-DF2_prefactor_over_the_top_at_300_°C_per_s": "9.0e+11", "log10_rate_constant_per_s": {"rev-vdW-DF2": [6.1, 7.1, 7.8], "r²SCAN+rVV10": [5.9, 7.0, 7.7], "optB88-vdW": [6.1, 7.1, 7.8], "RPBE": [4.9, 6.1, 7.0], "range": [1.2, 1.0, 0.8], "range_without_RPBE": [0.2, 0.1, 0.1]}}}, "in_rev-vdW-DF2": {"apart": {"MoCp(CO)2*": "Mo to 6 Mo; C to 1 Mo; C to 3 Mo; O to 2 Mo (×2); C to 4 Mo", "MoCp(CO)*": "Mo to 6 Mo; C to 4 Mo; O to 3 Mo", "CO*": "C to 4 Mo; O to 1 Mo"}, "along_the_path": {"before": {"eV_against_the_top_on_the_structures_mesh": -0.21, "parting_Mo1–C14_Å": 2.16, "bonded": "Mo to 6 Mo; C to 1 Mo; C to 4 Mo; O to 2 Mo (×2); C to 3 Mo"}, "top": {"eV_against_the_top_on_the_structures_mesh": 0.0, "parting_Mo1–C14_Å": 2.88, "bonded": "Mo to 6 Mo; C to 4 Mo (×2); O to 2 Mo (×2)"}, "after": {"eV_against_the_top_on_the_structures_mesh": -0.01, "parting_Mo1–C14_Å": 3.1, "bonded": "Mo to 6 Mo; C to 4 Mo (×2); O to 2 Mo (×2)"}}, "at_the_top": {"bonds_to_the_slab_Å": {"Mo1–Mo(s)": [2.68, 2.75, 2.81, 3.0, 3.01, 3.13], "C12–Mo(s)": [2.18, 2.25, 2.38, 2.45], "O13–Mo(s)": [2.14, 2.2], "C14–Mo(s)": [2.03, 2.18, 2.27, 2.5], "O15–Mo(s)": [2.19, 2.23]}, "own_bonds_Å": {"Mo1–C2": 2.32, "Mo1–C4": 2.35, "C2–C4": 1.42, "Mo1–C6": 2.38, "C4–C6": 1.43, "Mo1–C8": 2.37, "C6–C8": 1.42, "Mo1–C10": 2.31, "C2–C10": 1.44, "C8–C10": 1.44, "Mo1–C12": 2.12, "C12–O13": 1.41, "C14–O15": 1.34}, "bader_charge_e": -2.36, "bader_charges_e": {"Mo1": 0.74, "C2": -0.12, "C4": -0.12, "C6": -0.12, "C8": -0.12, "C10": -0.19, "C12": -0.41, "O13": -1.06, "C14": -0.19, "O15": -1.09}, "work_function_eV": {"clean": 4.46, "with_it": 4.22}, "d_band_centre_of_the_bonded_atoms_when_clean_eV": -0.18, "largest_move_of_a_slab_atom_Å": 0.34, "wavenumbers_cm-1": "44 57 63 77 134 161 180 231 286 304 323 329 334 342 382 403 447 458 511 578 583 785 793 797 814 820 863 873 882 978 986 1037 1045 1081 1097 1232 1330 1345 1397 1406 3012 3135 3138 3147 3156", "structure_Å": "Mo1 0.00 0.00 0.97; C2 0.08 -0.97 3.08; H3 -0.25 -2.00 3.23; C4 -0.72 0.20 3.20; H5 -1.78 0.22 3.43; C6 0.11 1.33 2.94; H7 -0.22 2.37 2.95; C8 1.42 0.87 2.66; H9 2.27 1.49 2.40; C10 1.41 -0.56 2.72; H11 2.29 -1.21 2.68; C12 -1.66 -1.17 0.39; O13 -2.03 -2.37 1.02; C14 -1.97 2.08 0.66; O15 -2.70 2.75 1.56; Mo(s) -0.37 -0.77 -1.57; Mo(s) 1.94 0.67 -1.39; Mo(s) -2.47 0.58 -0.63; Mo(s) -0.12 2.31 -0.63; Mo(s) -0.20 -2.84 0.02; Mo(s) 2.14 -1.45 0.07; Mo(s) -2.80 -2.14 -1.55; Mo(s) -2.68 -4.24 0.03; Mo(s) -4.37 2.52 0.10; Mo(s) -1.98 4.17 0.07"}}, "notes": ["Whatever has over nine atoms other than H is in a wider cell than the rest. Each energy is taken against its own cell's clean slab."], "doubts": ["Some of these results are doubtful; see the notes after them."], "notes_on_the_results": {"doubts": ["On a rigid slab the saddle has no imaginary mode, so its lowest one is left out of the rates."]}, "run_times": ["a search for a fragment's poses with the learned potential PET-MAD (114 atoms): 880 s on 16 vCPUs (AMD EPYC).", "a search for a step's saddles with the learned potential PET-MAD (114 atoms): 1,239 s on 16 vCPUs (AMD EPYC).", "rev-vdW-DF2 search for a saddle and its ends in our DFT code, with the learned potential PET-MAD choosing the steps, 2 runs (114 atoms): 942 to 3,068 s each on 16 vCPUs (AMD EPYC, Intel Xeon).", "rev-vdW-DF2 relaxation of a slab in our DFT code (99 atoms): 82 s on 16 vCPUs (AMD EPYC).", "rev-vdW-DF2 single point on a slab in our DFT code, with a search for lower electronic states, 3 runs (99 to 114 atoms): 57 to 800 s each on 16 vCPUs (AMD EPYC).", "r²SCAN+rVV10 single point on a slab in our DFT code, with a search for lower electronic states, 2 runs (99 to 114 atoms): 197 to 514 s each on 16 vCPUs (AMD EPYC, Intel Xeon).", "optB88-vdW single point on a slab in our DFT code, with a search for lower electronic states, 2 runs (99 to 114 atoms): 74 to 90 s each on 16 vCPUs (AMD EPYC).", "RPBE single point on a slab in our DFT code, with a search for lower electronic states, 2 runs (99 to 114 atoms): 51 to 74 s each on 16 vCPUs (AMD EPYC).", "searches for saddles and their ends with a learned potential, and not DFT (114 atoms): 38 s on one shared H100.", "rev-vdW-DF2 force constants of an adsorbate by finite differences in our DFT code, 3 runs (114 atoms): 1,108 to 1,436 s each on 16 vCPUs (AMD EPYC, Intel Xeon)."]}